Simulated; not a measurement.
{"formula": "C7H4AgNO5", "space_group": "P2_1/c", "property": "relaxed structure and formation energy", "method": {"name": "r²SCAN+rVV10", "program": "dft", "known_error": "On molecular and organic crystals with hydrogen in our tests, none with a Hubbard U, it put 14 formation energies 0.1 eV per atom below their measured enthalpies, and made volumes 5% too small, on average. Its competing phases and elements may have used any of our builds. Put on one zero, their energies agreed within 0.13 meV per atom in nine of ten, but about one magnetic run in fifty ended in another state."}, "notes": ["The hull is built from a list of measured and predicted phases of these elements, in the same method. Most of those were relaxed by a learned potential and then loosely by DFT, which in a few left the potential's cell as it was.", "In our tests the cohesive energies of 22 transition metals missed by 0.4 eV per atom on average, and a compound carries its elements' errors in proportion.", "The formation energy leaves out zero-point energy, which matters with so much hydrogen.", "An organic compound can lie far above the hull and still keep, since its bonds change only over high barriers.", "The groups are judged by their atoms' distances, and leave out bonds to metals.", "A label such as C1 counts that element's sites, in the structure's order.", "The formation energy is relative to fcc Ag, graphite, O₂ molecules, N₂ molecules and H₂ molecules.", "Our list of phases has no other structure of this formula, so none was compared.", "r²SCAN+rVV10 puts Cu's and Ag's filled d levels too high, so such a compound's gap is typically 0.6 to 1.1 eV too narrow, and can close."], "caution": "Some of these results are doubtful; see the notes after them.", "structure": {"cell": {"a": 3.467, "b": 31.177, "c": 7.342, "beta": 114.22}, "sites": [["Ag", "4e", 0.1764, 0.0267, 0.3895], ["C", "4e", 0.0646, 0.6469, 0.6554], ["C", "4e", 0.054, 0.1041, 0.8944], ["C", "4e", 0.1611, 0.569, 0.7475], ["C", "4e", 0.132, 0.1797, 0.977], ["C", "4e", 0.4205, 0.6271, 0.2824], ["C", "4e", 0.3815, 0.0947, 0.082], ["C", "4e", 0.4486, 0.1688, 0.161], ["O", "4e", -0.018, 0.1936, 0.4523], ["O", "4e", -0.0107, 0.031, 0.8043], ["O", "4e", 0.4903, 0.739, 0.2325], ["O", "4e", 0.4728, 0.5777, 0.9064], ["O", "4e", 0.4899, 0.5537, 0.3653], ["N", "4e", 0.3373, 0.7031, 0.1955], ["H", "4e", 0.0432, 0.2129, 0.9396], ["H", "4e", 0.1707, 0.6201, 0.1378], ["H", "4e", 0.3152, 0.654, 0.7997], ["H", "4e", 0.3313, 0.036, 0.0128]], "relaxed_in": "r²SCAN+rVV10", "before_relaxation": {"source": "a measured one from the Crystallography Open Database", "space_group": "P2_1/c", "cell": {"a": 3.614, "b": 31.543, "c": 7.485, "beta": 115.78}, "sites": [["Ag", "4e", 0.1961, 0.0281, 0.3775], ["C", "4e", 0.026, 0.6457, 0.673], ["C", "4e", 0.089, 0.104, 0.879], ["C", "4e", 0.136, 0.5682, 0.76], ["C", "4e", 0.178, 0.1784, 0.955], ["C", "4e", 0.39, 0.627, 0.302], ["C", "4e", 0.405, 0.0946, 0.065], ["C", "4e", 0.486, 0.1682, 0.137], ["O", "4e", 0.008, 0.1936, 0.428], ["O", "4e", 0.013, 0.0309, 0.795], ["O", "4e", 0.426, 0.7382, 0.269], ["O", "4e", 0.434, 0.5764, 0.918], ["O", "4e", 0.469, 0.5546, 0.374], ["N", "4e", 0.287, 0.7032, 0.221], ["H", "4e", 0.109, 0.207, 0.918], ["H", "4e", 0.173, 0.621, 0.175], ["H", "4e", 0.249, 0.652, 0.797], ["H", "4e", 0.4, 0.031, 0.041]]}}, "values": {"formation_energy_eV_per_atom": -0.348, "energy_above_hull_meV_per_atom": 382, "cohesive_energy_eV_per_atom": 5.1, "band_gap_eV": 2.08, "gap_is_direct": false, "least_direct_gap_eV": 2.37, "density_g_per_cm3": 2.66, "volume_Å3_per_atom": 10.05, "magnetic_order": "none", "covalent_groups_of_non_metals_per_formula_unit": {"C7H4NO5": 1}, "dimensions_of_bonding": 2, "is_polar": false, "nearest_neighbours_Å": {"O–H": 1.02, "C–H": 1.08, "O–N": 1.22, "C–O": 1.25, "C–C": 1.38, "Ag–O": 2.18}, "neighbours": {"Ag": "4 O at 2.18 to 2.71 Å and 2 Ag at 2.73 and 2.92 Å [AgO₄, all to one side, with angles of 83 to 163°; 1 more O at 3.19 Å]", "C1, C4 and C5": "1 H at 1.08 Å and 2 C at 1.38 to 1.40 Å (C–C–C 118 to 121°)", "C2": "3 C (1 at 1.40, 1 at 1.41 and 1 at 1.48 Å)", "C3": "2 O at 1.25 and 1.29 Å (124° apart) and 1 C at 1.48 Å", "C6": "1 O at 1.36 Å and 2 C at 1.39 and 1.41 Å", "C7": "2 C at 1.38 and 1.39 Å and 1 N at 1.47 Å", "O1 and O3": "1 N at 1.22 to 1.23 Å", "O2 and O4": "1 C at 1.25 to 1.29 Å and 1 Ag at 2.18 to 2.22 Å (C–O–Ag 121 to 126°)", "O5": "1 H at 1.02 Å, 1 C at 1.36 Å and 2 Ag at 2.45 and 2.71 Å", "N": "2 O at 1.22 and 1.23 Å (125° apart) and 1 C at 1.47 Å", "H1, H2 and H3": "1 C at 1.08 Å", "H4": "1 O at 1.02 Å, facing 1 O at 1.51 Å (O–H···O 153°)"}, "shortest_distances_of_other_pairs_Å": {"Ag–C": 3.02}, "lowest_mixture_of_other_formulas": [{"formula": "NH4HCO3", "space_group": "Pccn", "share_of_atoms": 0.417, "formation_energy_eV_per_atom": -0.965, "structure_is_from": "the Materials Project"}, {"formula": "C", "share_of_atoms": 0.264}, {"formula": "CO2", "space_group": "Pa-3", "share_of_atoms": 0.208, "formation_energy_eV_per_atom": -1.384, "structure_is_from": "the Materials Project"}, {"formula": "C3H3O3N3", "space_group": "C2/c", "share_of_atoms": 0.056, "formation_energy_eV_per_atom": -0.711, "structure_is_from": "the Materials Project"}, {"formula": "Ag", "share_of_atoms": 0.056}], "energy_above_that_mixture_meV_per_atom": 382}, "measured": ["Measured at 295 K: a = 3.614 Å, b = 31.543 Å, c = 7.485 Å and β = 115.78° (Tahir et al., Acta Crystallographica C, 1996; COD 2004583). The relaxed volume is 5.8% smaller. In the measured cell, the relaxed fractional coordinates put the farthest atom 0.43 Å from its measured place."], "notes_on_the_results": {"notes": ["DFT reaches this structure both by itself and after a learned potential has taken the relaxation's first steps. No distortion of lower symmetry was looked for, except any that an order of spins or orbitals brings, so the crystal may be unstable against one.", "The crystal's relaxation moved far from the starting structure.", "Its volume ends 6% smaller than in the measured structure from which it began. The calculation leaves out thermal and zero-point expansion.", "Through its 4 O, Ag shares corners with 2 Ag (Ag–O–Ag 84°). That count leaves out C and N.", "The strongest bonds, judged by their lengths, form layers, and the shortest contact between those is O–H at 2.31 Å. Between atoms other than H it is O–O at 3.10 Å.", "No moments survive from a start with parallel spins.", "The band gap is indirect, from the zone-boundary point k = (0, 0, 0.5) to the zone-boundary point k = (0.5, 0, 0). The least direct gap lies at the zone-boundary point k = (0.5, 0, 0). Here k is in the reciprocal axes of the conventional cell."]}, "run_times": {"relaxation_and_ground_state": ["The learned potential PET-MAD, first guess at the structure, which DFT may not use (72 atoms): 33 s on 4 vCPUs (AMD EPYC).", "r²SCAN+rVV10 single point, 2 runs (72 atoms, 21 k-points, spin-polarised): 23 s each on 16 vCPUs (AMD EPYC).", "r²SCAN+rVV10 relaxation, 4 runs (72 atoms): from 25 s (18 k-points, 6 steps) to 72 s (21 k-points, 12 steps) on 16 vCPUs (AMD EPYC), summing to 2.6 min.", "r²SCAN+rVV10 single point with band energies, 3 runs (72 atoms, 21 k-points): from 17 s (bands at 10 k-points) to 35 s (bands at 60 k-points) on 16 vCPUs (AMD EPYC), summing to 76 s.", "Together these used 76 vCPU-minutes."]}}